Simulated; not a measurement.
{"step": "CH4* → CH3* + H*", "covered_by": "CH3*, 6 in the cell, or 5.4 a nm²", "face": "CoSi₂(111)", "about": "Part of a network of reactions for the thermal atomic layer deposition of CoSi2 on itself. The slab was cut from the crystal at rev-vdW-DF2's lattice (a = 5.349 Å), and is 10.7 Å thick, with its lowest 50% of atoms held and Si outermost. In rev-vdW-DF2 it had the lowest surface energy of 18 endings of 9 low-index faces that aren't polar, each in its smallest cell, at chemical potentials midway between those of the film's equilibria with its two neighbouring solids. In rev-vdW-DF2's tests of this slab with Cl, CO and an adatom, a finer k-mesh than the energies' moved an energy of adsorption by up to 0.02 eV (1.6%), a wider cell (where the site was the same) by 0.01 eV (1.2%), and more held layers by 0.09 eV (7.5%), where the percentages are of those energies' mean size.", "method": "Plane-wave PAW DFT in our DFT code. rev-vdW-DF2 made the structures and vibrations, from starts that learned potentials proposed, and r²SCAN+rVV10, optB88-vdW and RPBE are single points on those structures. optB88-vdW is close kin to rev-vdW-DF2, so their agreement shows little. RPBE has no dispersion, so it binds large fragments too weakly, to the slab and to each other. A star marks what is adsorbed. Energies are electronic, with no zero-point energy unless they say so. PET-MAD ran with D3 dispersion. The slab is Co36Si72, with its lowest 54 atoms held, in a cell of 1.12 nm² by 27.5 Å, with a dipole correction. Its k-mesh is 2×2 shifted for structures and 3×3 shifted for energies, which are extrapolated from a Gaussian smearing of 0.2 eV. Each energy had a search for lower electronic states. rev-vdW-DF2's also tested for a magnet, and the other methods have spin only where it found one. In a bond or a structure the slab's atoms are marked (s) and the layer's (l), and z is from the slab's highest atom under the layer alone. Atoms count as bonded within 1.22 times the sum of their covalent radii plus 0.1 Å, and hollows of different stacking aren't told apart. Wavenumbers are with the slab held still, so by the reduced mass the stretch of a bond to one of its atoms is too low, by up to about half where that atom is much the lighter. The layer is held still too, so the stretch of a heavy atom's bond to one of its light atoms can be several times too low. The layer's copies are spectators, and whatever the equation names is added to them. Every structure has that same count, which stay whole on the slab but are arranged anew, and its energy is taken against the layer alone, as its own search arranged it, which needn't be the lowest way. What is added can squeeze the spectators into the rest of a small cell, which can cost more than on a wide face at this coverage. Only a metal atom that is added, bare or in a complex, may bond to spectators, and not if one of its ligands is their like. Any other bond to one counts as another species, and so as another step. Whether such a layer would form, or last at a process's temperature, isn't tested here. Each reactant and product is at its lowest found, in a cell of its own with the whole layer.", "the_layer_alone_in_rev-vdW-DF2": {"copies_by_their_bonds": {"C to 1 Si": 6}, "it_rebuilds_the_face": "It moves atoms of the slab by up to about 0.9 Å."}, "search": "The learned potential PET-MAD began 18 scans and 40 guesses with the bonds half made, tried tops in 96 further arrangements of the spectators, and refined the lowest. DFT tried 3 of its lowest paths, and a lower one may exist. Moves between sites, of the spectators too, are taken to be faster than the step.", "known_errors": ["Against 15 barriers of small molecules on Ru, Rh, Ir and NiAl, derived from measurements (three are those of functionals that match molecular beams, one of them RPBE), the mean absolute error was 0.41 eV (46% of the mean size) in rev-vdW-DF2, 0.50 (55%) in r²SCAN+rVV10, 0.35 (39%) in optB88-vdW and 0.16 (18%) in RPBE. On average rev-vdW-DF2 put the 7 from the gas 0.56 eV (77%) too low, the 5 splittings on the surface 0.29 eV (31%) too low and the 3 recombinations 0.28 eV (22%) too high. In rev-vdW-DF2, 29 differences between them of over 0.2 eV (0.87 on average) were 58% off, and 86% had the right sign. So rev-vdW-DF2 missed our pass mark (0.2 eV and 25%, with differences under 50% off and 85% right in sign). RPBE met it. Trends between faces are barely tested. No measured case had a halogen, a precursor or a large ligand, or was on Mo or a silicide.", "That check is of clean faces. Among spectators only two values were checked, water's binding among O on Ru and CO's barrier to burning among O on Rh (with 0.44 of a layer, against the measured 0.5), and the mean absolute error was 0.18 eV (20% of the mean size) in rev-vdW-DF2, 0.33 (37%) in r²SCAN+rVV10, 0.18 (21%) in optB88-vdW and 0.27 (30%) in RPBE. These are too few for a pass.", "A lower arrangement may exist. A fragment that is no step's reactant has seldom had such a start.", "Of 161 random states and tops on covered faces, a search twice as long from another seed found one lower by over 0.1 eV for 29 (18%), by 1.12 eV at most, and only a higher one for 25. It found one for 1 of the 2 that had none.", "In 14 random cases with no spin in the narrower cells, VASP's r²SCAN+rVV10 gave the saddles' heights over their two ends within 0.008 eV of this program's on average (1.0% of their mean size), and 0.04 eV at worst."], "outcome": "The top is a saddle that was converged on DFT's forces, with a negative curvature along its mode. DFT relaxations from its two sides gave the structures before and after it. Those could stop at 0.05 eV/Å, so either may be a shelf and no true minimum.", "top_above_the_reactants_eV": {"covered": {"rev-vdW-DF2": 1.38, "r²SCAN+rVV10": 1.31, "optB88-vdW": 1.49, "RPBE": 1.69, "range": "0.38 eV, 26% of their mean size (0.18 eV without RPBE)"}, "clean": {"rev-vdW-DF2": 1.27, "r²SCAN+rVV10": 1.13, "optB88-vdW": 1.4, "RPBE": 1.57}}, "top_above_the_free_molecule_eV": {"covered": {"rev-vdW-DF2": 1.22, "r²SCAN+rVV10": 1.15, "optB88-vdW": 1.28, "RPBE": 1.78, "range": "0.63 eV, 46% of their mean size (0.13 eV without RPBE)", "signs": "agree"}, "clean": {"rev-vdW-DF2": 1.15, "r²SCAN+rVV10": 1.01, "optB88-vdW": 1.24, "RPBE": 1.62}}, "top_above_the_products_eV": {"covered": {"rev-vdW-DF2": 1.89, "r²SCAN+rVV10": 1.86, "optB88-vdW": 2.03, "RPBE": 2.02, "range": "0.17 eV, 9% of their mean size (0.17 eV without RPBE)"}, "clean": {"rev-vdW-DF2": 1.39, "r²SCAN+rVV10": 1.5, "optB88-vdW": 1.46, "RPBE": 1.42}}, "reaction_energy_eV": {"covered": {"rev-vdW-DF2": -0.52, "r²SCAN+rVV10": -0.55, "optB88-vdW": -0.54, "RPBE": -0.33, "range": "0.22 eV, 45% of their mean size (0.03 eV without RPBE)", "signs": "agree"}, "clean": {"rev-vdW-DF2": -0.12, "r²SCAN+rVV10": -0.37, "optB88-vdW": -0.06, "RPBE": 0.15}}, "rise_of_the_top_from_the_clean_face_eV": {"rev-vdW-DF2": 0.07, "r²SCAN+rVV10": 0.14, "optB88-vdW": 0.04, "RPBE": 0.16, "range": "0.12 eV, 117% of their mean size (0.10 eV without RPBE)", "signs": "agree"}, "rates": {"about": "By transition-state theory, at kT/h over the highest in free energy of the top and the two sides, with no tunnelling, diffusion or count of equivalent paths. Where two fragments meet, a constant is per site, and is to be multiplied by both coverages. The adsorbate's atoms vibrate harmonically on a rigid slab, with imaginary modes and those under 50 cm⁻¹ raised to that, which understates the entropy of what is loosely bound. They leave out the layer's own vibrations and the entropy of its arrangements.", "°C": [200, 300, 400], "forward": {"rev-vdW-DF2_zero_point_change_to_the_top_eV": -0.11, "rev-vdW-DF2_prefactor_over_the_top_at_300_°C_per_s": "2.1e+10", "log10_rate_constant_per_s": {"rev-vdW-DF2": [-3.1, -0.8, 0.8], "r²SCAN+rVV10": [-2.4, -0.2, 1.3], "optB88-vdW": [-4.3, -1.8, 0.0], "RPBE": [-6.4, -3.5, -1.5], "range": [4.0, 3.3, 2.8], "range_without_RPBE": [1.9, 1.6, 1.3]}}, "backward": {"rev-vdW-DF2_zero_point_change_to_the_top_eV": -0.06, "rev-vdW-DF2_prefactor_over_the_top_at_300_°C_per_s": "1.4e+13", "log10_rate_constant_per_s": {"rev-vdW-DF2": [-6.4, -3.0, -0.5], "r²SCAN+rVV10": [-6.1, -2.7, -0.3], "optB88-vdW": [-7.9, -4.2, -1.6], "RPBE": [-7.8, -4.1, -1.5], "range": [1.8, 1.5, 1.3], "range_without_RPBE": [1.8, 1.5, 1.3]}}, "from_the_gas": {"about": "Of an ideal gas that is trapped at every collision, and then either leaves or takes this step, on 15 sites a nm². It assumes a free way to where the path begins, which may be a ready hole in the layer, so the real chance may be orders of magnitude lower.", "collisions_per_site_and_s_at_10_Pa": [20000.0, 18000.0, 17000.0], "log10_chance_per_collision_if_the_way_in_is_free": {"rev-vdW-DF2": [-14.5, -12.3, -10.7], "r²SCAN+rVV10": [-13.7, -11.7, -10.2], "optB88-vdW": [-15.1, -12.8, -11.1], "RPBE": [-20.5, -17.2, -14.9], "range": [6.8, 5.5, 4.7], "range_without_RPBE": [1.4, 1.1, 0.9]}}}, "in_rev-vdW-DF2": {"apart": {"CH4*": "it lies clear of the slab", "CH3*": "C to 1 Si", "H*": "H to 1 Si"}, "along_the_path": {"before": {"eV_against_the_top_on_the_structures_mesh": -1.37, "parting_C1–H4_Å": 1.1, "bonded": "it lies clear of the slab"}, "top": {"eV_against_the_top_on_the_structures_mesh": 0.0, "parting_C1–H4_Å": 1.42, "bonded": "C to 1 Si; H to 1 Si"}, "after": {"eV_against_the_top_on_the_structures_mesh": -1.58, "parting_C1–H4_Å": 2.63, "bonded": "C to 1 Si; H to 1 Co"}}, "at_the_top": {"bonds_to_the_slab_Å": {"C1–Si(s)": [2.19], "H4–Si(s)": [1.69]}, "own_bonds_Å": {"C1–H2": 1.1, "C1–H3": 1.1, "C1–H5": 1.1}, "bader_charge_e": -0.31, "bader_charges_e": {"C1": -0.4, "H2": 0.05, "H3": 0.04, "H4": -0.07, "H5": 0.06}, "work_function_eV": {"the_layer_alone": 4.23, "with_it": 3.99}, "wavenumbers_cm-1": "1286i 128 150 182 367 506 773 993 1125 1361 1380 1598 2938 3015 3075", "to_the_nearest_spectators_Å": ["H5–H(l) 2.35", "H2–H(l) 2.47", "H3–H(l) 2.50"], "structure_Å": "C1 0.00 0.00 1.98; H2 -1.05 0.21 2.20; H3 0.28 -1.03 2.22; H4 0.76 0.50 0.88; H5 0.61 0.70 2.57; Si(s) -0.38 -0.19 -0.17; H(l) 2.21 2.42 2.31; H(l) -1.41 2.65 2.31; H(l) 2.78 -0.88 2.32"}}, "notes_on_the_results": {"doubts": ["CH4*, with the layer, moves an atom of the slab by about 0.89 Å, so it doesn't simply lie on the face as that was cut.", "CH3*, with the layer, moves an atom of the slab by about 0.93 Å, so it doesn't simply lie on the face as that was cut.", "H*, with the layer, moves an atom of the slab by about 0.93 Å, so it doesn't simply lie on the face as that was cut.", "The top, with the layer, moves an atom of the slab by about 0.9 Å, so it doesn't simply lie on the face as that was cut."]}, "run_times": ["a search for a fragment's layers with the learned potential PET-MAD (168 atoms): 4,833 s on 16 vCPUs (AMD EPYC).", "anneals by molecular dynamics, and relaxations with a learned potential, and not DFT (132 atoms): 98 s on one shared H100.", "relaxations with a learned potential, and not DFT (132 atoms): 2 s on one shared H100.", "rev-vdW-DF2 relaxation of a slab in our DFT code, 5 runs (132 atoms): 60 to 182 s each on 16 vCPUs (AMD EPYC).", "rev-vdW-DF2 single point on a slab in our DFT code, with a search for lower electronic states, 3 runs (132 to 137 atoms): 100 to 344 s each on 16 vCPUs (AMD EPYC, Intel Xeon).", "a search for a fragment's poses with the learned potential PET-MAD (113 atoms): 189 s on 16 vCPUs (AMD EPYC).", "a search for a step's saddles with the learned potential PET-MAD, 2 runs (113 to 137 atoms): 2,637 to 3,135 s each on 16 vCPUs (AMD EPYC).", "a search for a fragment's poses among spectators with the learned potential PET-MAD (137 atoms): 989 s on 16 vCPUs (AMD EPYC).", "rev-vdW-DF2 search for a saddle and its ends in our DFT code, with the learned potential PET-MAD choosing the steps (137 atoms): 695 s on 16 vCPUs (AMD EPYC).", "r²SCAN+rVV10 single point on a slab in our DFT code, with a search for lower electronic states, 2 runs (132 to 137 atoms): 152 to 192 s each on 16 vCPUs (AMD EPYC).", "optB88-vdW single point on a slab in our DFT code, with a search for lower electronic states, 2 runs (132 to 137 atoms): 50 to 95 s each on 16 vCPUs (AMD EPYC, Intel Xeon).", "RPBE single point on a slab in our DFT code, with a search for lower electronic states, 2 runs (132 to 137 atoms): 42 to 65 s each on 16 vCPUs (AMD EPYC, Intel Xeon).", "rev-vdW-DF2 force constants of an adsorbate by finite differences in our DFT code (137 atoms): 489 s on 16 vCPUs (AMD EPYC)."]}